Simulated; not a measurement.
{"formula": "Sc5CO5", "space_group": "C2/m", "property": "Bader charges", "method": {"name": "r²SCAN, with Bader's analysis of the density", "program": "our DFT code", "known_error": "In our tests on over 100 crystals, our DFT code's and VASP's mean charges of an element differed by 0.01 e in the median, and by about 0.3 e at most, in perchlorates, where our DFT code's match a calculation with all the electrons."}, "notes": ["Sites are numbered by element in the order of the structure's list, and are given only where an element's atoms differ by 0.05 e or more.", "A Bader charge is not an oxidation state: in a salt it's usually smaller, and in an alloy it also counts how the atoms share the space.", "Our own script averages the atoms' charges, and gives any maximum of the density on a bond between two like atoms of a non-metal or metalloid to those atoms.", "Electrons between the atoms, as in an electride, count as an atom's unless the density has a maximum there."], "values": {"mean_charges_e": {"Sc": 1.88, "C": -2.19, "O": -1.44}, "charges_of_unlike_sites_e": {"Sc1": 1.81, "Sc2": 1.88, "Sc3": 1.91}, "mean_basin_volumes_Å3": {"Sc": 8.9, "C": 15.5, "O": 14.2}}, "structure": {"cell": {"a": 10.04, "b": 4.389, "c": 6.29, "beta": 108.81}, "sites": [["Sc", "2a", 0, 0, 0], ["Sc", "4i", 0.335, 0, 0.6665], ["Sc", "4i", 0.3456, 0, 0.1794], ["C", "2b", 0, 0.5, 0], ["O", "2d", 0, 0.5, 0.5], ["O", "4i", 0.1783, 0, 0.8515], ["O", "4i", 0.1804, 0, 0.328]], "relaxed_in": "r²SCAN", "starting_structure": "a calculated one from the Alexandria database"}, "ground_state": {"method": "r²SCAN", "program": "our DFT code", "energy_above_hull_meV_per_atom": 57, "magnetic_order": "none"}, "notes_on_the_results": {"notes": ["The remaining notes are on the crystal's structure and ground state.", "The ground state's Fermi level lies about 0.9 eV above a gap of about 1.0 eV, with 1 electron between them for every 11 atoms."]}, "run_times": {"this_property": ["Our DFT code, r²SCAN single point with Bader charges (11 atoms, 672 k-points): 12 s on 16 vCPUs (AMD EPYC)."]}}